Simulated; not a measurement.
{"title": "CH₃F breaking its C–F bond, on bare rutile TiO₂(110)", "sort": "an etchant's dissociation", "process": "chemical etching, by neutral molecules or atoms in a vacuum, with no ions, light or solvent", "equation": "the surface + CH₃F(g) → CH₃ (on 1 O) + F (on 1 Ti)", "notation": "A star marks an atom that is bound to the rest of the solid, a dot a dangling bond, and (g) one molecule or atom in the gas.", "surface": "bare rutile TiO₂(110).", "molecules": ["CH₃F, fluoromethane"], "series": [{"series": "A molecule breaks one of its bonds on a bare surface (the surface: bare rutile TiO₂(110))", "what_changes": "the etchant", "here": "CH₃F"}, {"series": "A molecule breaks one of its bonds on a bare surface (the etchant: CH₃F)", "what_changes": "the surface and its site", "here": "bare rutile TiO₂(110)"}], "method": {"slab": "The slab was cut from the bulk crystal, with 3 trilayers, of which the lowest is held. Its back has split water, which stands in for the crystal below. For this record DFT relaxed all but the 54 held atoms of the slab's 126 (Ti₃₆H₁₂O₇₈), in a periodic cell of 10.97 by 10.97 Å at 72° (1.15 nm²) that is 25 Å high.", "dft": "Plane-wave PAW DFT, with a cutoff of 570 eV (around which the plane waves fade out), a 2×2 mesh of k-points shifted from Γ by 0.5 and 0.5 of a step, Gaussian smearing of 0.01 eV and a dipole correction. Each gas is one molecule in a box, at the same cutoff. Structures were converged on r²SCAN+rVV10's own forces, to 0.03 eV/Å unless a doubt says otherwise, by our optimiser, in which a learned potential only chooses the next point. Each energy is then a single point with a search for lower electronic states, magnetic ones included. The values in HSE06-D3(BJ), rev-vdW-DF2, RPBE and ωB97M-V are such single points on r²SCAN+rVV10's structures, and not those methods' own minima or saddles. RPBE has no dispersion term, so can put a state that dispersion binds, as it does a large adsorbed molecule, far too high.", "search": "Paths were searched with the potential PET-MAD (PET-MAD-S 1.6, learned from r²SCAN without spin), with D3(BJ) added. From 1 choice of reacting atoms it relaxed 97 poses with the bonds half made, tried to climb from 3 of them to saddles, and drove the bonds from 10 other starts, and found 13 paths, repeats included. 4 of the lowest paths were then tried in DFT. The record gives one that runs downhill from the gas if there is one, and otherwise the lowest, preferring those without side reactions. Each saddle has a negative curvature in DFT, and was followed down on both sides. A lower path, or another reaction altogether, may exist. Any barrier between the gas and the path's start wasn't searched for in DFT. Beside those counts, a second search from 23 new starts, with another learned potential, offered DFT two further paths. The lowest product was sought from poses of the whole gas, and then by 426 relaxations in another learned potential, with the fragments set down at random sites or as in like cases' products. DFT relaxed 2 of the forms that those searches gave. The times that are listed leave out those searches' runs on the potentials.", "zero_point_terms": "They are harmonic, from the vibrations of 14 atoms at and around the reacting bonds, with all the others held.", "warnings": "The optimiser's points go through the program's interface for dynamics, which can warn of a trajectory's energy whenever the search jumps to an unrelated structure. A real change of electronic state at a given structure shows against its single point, and is then listed as a doubt."}, "known_errors": ["This sort of step hasn't been checked against measurements. Where 17 saddles from the same search were set against experiments, mostly for small molecules on silicon and metals, r²SCAN+rVV10's energy from the gas was off by 0.38 eV on average (70% of their mean size), and too low in 16.", "In a random 44 steps with a whole barrier, a harder search from another seed moved that by a mean 0.04 eV (3%), and lowered no highest saddle by over 0.05 eV, but in two it found only a barrier 0.3 or 0.5 eV (5 or 48%) higher. Of eight with a partial or stray path, it lowered one by 1.05 eV (75% of those barriers' mean). Of 11 with no barrier, it gave a saddle in one. ", "Energies are electronic ones, extrapolated to no smearing, with no zero-point, thermal or entropy terms and no spin–orbit coupling. They hold for this slab and coverage, and the slab's size wasn't varied for this case.", "The usual search tries only some starts, at nearby pairs of sites, so for a dissociation it can miss a much easier route, such as an attack from another side or by a farther atom."], "doubts": ["Some of these results are doubtful; see the notes after them."], "reacting_bonds": {"mechanism_searched": "One C–F bond parts. The halves were drawn towards open atoms of the surface, but are free to end anywhere, or to part further.", "site_and_mechanism": "with F drawn to Ti and C to O", "bonds_to_break": ["F131–C127"], "pairs_that_the_search_drew_together": ["Ti97–F131", "O121–C127"]}, "outcome": "One saddle was found on the path.", "values": [{"quantity": "barrier", "definition": "The energy of the saddle less that of the adsorbed complex. The path itself starts 0.04 eV above the latter, and no barrier between those two was calculated.", "eV": {"r²SCAN+rVV10": 1.78, "HSE06-D3(BJ)": 1.98, "rev-vdW-DF2": 1.73, "RPBE": 2.0, "ωB97M-V": 1.94}, "agreement": "The slab's 4 methods with dispersion span 0.25 eV, or 14% of r²SCAN+rVV10's value.", "zero_point_term_to_add_eV": {"r²SCAN+rVV10": -0.04}}, {"quantity": "saddle's energy from the gas", "definition": "The energy of the saddle less that of the reactants apart. It's negative where the saddle lies below the gas's level.", "eV": {"r²SCAN+rVV10": 1.01, "HSE06-D3(BJ)": 1.31, "rev-vdW-DF2": 1.11, "RPBE": 1.97, "ωB97M-V": 1.18}, "agreement": "The slab's 4 methods with dispersion agree on the sign, and span 0.30 eV, or 30% of r²SCAN+rVV10's value. RPBE, without dispersion, has the same sign as r²SCAN+rVV10.", "zero_point_term_to_add_eV": {"r²SCAN+rVV10": 0.01}}, {"quantity": "reverse barrier", "definition": "The energy of the saddle less that of the path's end.", "eV": {"r²SCAN+rVV10": 2.85, "HSE06-D3(BJ)": 3.11, "rev-vdW-DF2": 2.75, "RPBE": 2.93, "ωB97M-V": 3.05}, "agreement": "The slab's 4 methods with dispersion span 0.36 eV, or 13% of r²SCAN+rVV10's value.", "zero_point_term_to_add_eV": {"r²SCAN+rVV10": -0.03}}, {"quantity": "adsorption energy", "definition": "The energy of the adsorbed complex less that of the reactants apart. It's negative where the gas binds, before it reacts. Only places near the reacting sites were searched.", "eV": {"r²SCAN+rVV10": -0.77, "HSE06-D3(BJ)": -0.67, "rev-vdW-DF2": -0.62, "RPBE": -0.03, "ωB97M-V": -0.77}, "agreement": "The slab's 4 methods with dispersion agree on the sign, and span 0.15 eV, or 19% of r²SCAN+rVV10's value.", "zero_point_term_to_add_eV": {"r²SCAN+rVV10": 0.05}}, {"quantity": "reaction energy", "definition": "The energy of the path's end less that of the reactants apart. It's negative where the step releases energy. The product is the minimum in which this path ends, and may not be the lowest.", "eV": {"r²SCAN+rVV10": -1.83, "HSE06-D3(BJ)": -1.8, "rev-vdW-DF2": -1.64, "RPBE": -0.96, "ωB97M-V": -1.88}, "agreement": "The slab's 4 methods with dispersion agree on the sign, and span 0.24 eV, or 13% of r²SCAN+rVV10's value. RPBE, without dispersion, has the same sign as r²SCAN+rVV10.", "zero_point_term_to_add_eV": {"r²SCAN+rVV10": 0.04}}], "rate_constants": {"about": "log₁₀ of rates in s⁻¹ over one saddle at one site, by harmonic transition-state theory. Each takes its method's energies, and r²SCAN+rVV10's quantum vibrations of the atoms that the zero-point terms cover, with those under 50 cm⁻¹ raised to that. The spread is that of the methods with dispersion. It isn't the whole error, since tunnelling, other paths, anharmonic motion and the other atoms' entropy are left out. None is given where a barrier is too low for the theory, or from a molecule that the method binds by under 3kT. They haven't been checked against measurements, and aren't rates of growth or etching.", "tables": [{"of": "From the gas over the saddle. It's for a free site and an ideal gas at 1 Torr, and holds while adsorbed molecules mostly desorb again. None is given where they would mostly fill the site.", "rates": [{"celsius": 25, "log10_per_second": {"r²SCAN+rVV10": null, "HSE06-D3(BJ)": -21.2, "rev-vdW-DF2": -17.9, "RPBE": -32.4, "ωB97M-V": null}}, {"celsius": 250, "log10_per_second": {"r²SCAN+rVV10": -8.7, "HSE06-D3(BJ)": -11.5, "rev-vdW-DF2": -9.6, "RPBE": -17.9, "ωB97M-V": -10.2}, "spread_in_decades": 2.8}, {"celsius": 600, "log10_per_second": {"r²SCAN+rVV10": -4.4, "HSE06-D3(BJ)": -6.0, "rev-vdW-DF2": -4.9, "RPBE": -9.9, "ωB97M-V": -5.3}, "spread_in_decades": 1.6}]}, {"of": "From the adsorbed complex over the saddle. The molecule can desorb instead, so this doesn't rank gases by how readily they react.", "rates": [{"celsius": 25, "log10_per_second": {"r²SCAN+rVV10": -17.8, "HSE06-D3(BJ)": -21.1, "rev-vdW-DF2": -16.8, "RPBE": null, "ωB97M-V": -20.4}, "spread_in_decades": 4.3}, {"celsius": 250, "log10_per_second": {"r²SCAN+rVV10": -5.1, "HSE06-D3(BJ)": -7.0, "rev-vdW-DF2": -4.5, "RPBE": null, "ωB97M-V": -6.6}, "spread_in_decades": 2.5}, {"celsius": 600, "log10_per_second": {"r²SCAN+rVV10": 1.7, "HSE06-D3(BJ)": 0.6, "rev-vdW-DF2": 2.1, "RPBE": null, "ωB97M-V": 0.8}, "spread_in_decades": 1.5}]}, {"of": "Backwards from the path's end over the saddle.", "rates": [{"celsius": 25, "log10_per_second": {"r²SCAN+rVV10": -36.0, "HSE06-D3(BJ)": -40.5, "rev-vdW-DF2": -34.4, "RPBE": -37.3, "ωB97M-V": -39.5}, "spread_in_decades": 6.1}, {"celsius": 250, "log10_per_second": {"r²SCAN+rVV10": -15.5, "HSE06-D3(BJ)": -18.0, "rev-vdW-DF2": -14.6, "RPBE": -16.3, "ωB97M-V": -17.5}, "spread_in_decades": 3.4}, {"celsius": 600, "log10_per_second": {"r²SCAN+rVV10": -4.6, "HSE06-D3(BJ)": -6.1, "rev-vdW-DF2": -4.0, "RPBE": -5.0, "ωB97M-V": -5.8}, "spread_in_decades": 2.1}]}]}, "notes": ["A separate search over sites and conformers found no product of this equation alone that lies more than 0.05 eV below this path's."], "states": {"about": "All of these are r²SCAN+rVV10's, unless a key names another method. An atom's number is its place in the cell, and a bonded neighbour is any atom within about 1.3 times the sum of the covalent radii, which at a saddle can be a mere contact. Energies count from the surface before the step, with any arriving gas far away. An imaginary wavenumber is from DFT's curvature along a direction that the optimiser's model gave, so its size is a lower limit. Stiff vibrations are the harmonic ones above 1300 cm⁻¹, of the atoms around the reacting bonds alone. A slab's gap and edges are those of the whole thin slab at its k-points, surface states and underside included, so they aren't the material's own. Those points omit Γ, so they can overstate even the slab's gap, and serve only to compare states. Where a molecule has no bound empty level, its LUMO is a state of its box. The dipole is the whole cell's, and is positive where its positive end is on top.", "in_order": [{"state": "the surface before the step", "is": "a minimum", "bonded_neighbours_Å": {"Ti97": "O85 1.80, O109 1.94, O118 1.94, O114 1.94, O117 1.94", "O121": "Ti108 1.82, Ti103 1.82"}, "bader_charges_e": {"Ti97": 2.33, "O121": -1.04}, "gap_eV": {"r²SCAN+rVV10": 2.38, "HSE06-D3(BJ)": 3.51}, "band_edges_from_the_vacuum_eV": {"r²SCAN+rVV10": {"highest_filled": -7.6, "lowest_empty": -5.22}, "HSE06-D3(BJ)": {"highest_filled": -8.33, "lowest_empty": -4.82}}, "dipole_e_Å": -0.52}, {"state": "the arriving gas", "is": "a molecule of CH₃F", "lengths_Å": {"F131–C127": 1.39}, "stiff_vibrations_per_cm": [1481, 1491, 1491, 3025, 3110, 3112], "bonded_neighbours_Å": {"C127": "H129 1.09, H130 1.09, H128 1.09, F131 1.39", "F131": "C127 1.39"}, "bader_charges_e": {"C127": 0.62, "F131": -0.67}, "homo_lumo_gap_eV": {"r²SCAN+rVV10": 8.36, "HSE06-D3(BJ)": 9.09}}, {"state": "the adsorbed complex", "is": "a minimum off the path, the lowest that was found with the gas whole, which may lie at another site", "energy_eV": -0.77, "lengths_Å": {"F131–C127": 1.42, "F131–Ti97": 2.22, "C127–Ti97": 3.28}, "stiff_vibrations_per_cm": [1466, 1483, 1489, 3055, 3155, 3172], "bonded_neighbours_Å": {"Ti97": "O85 1.84, O114 1.95, O109 1.95, O117 1.95, O118 1.95, F131 2.22", "C127": "H128 1.09, H129 1.09, H130 1.09, F131 1.42", "F131": "C127 1.42, Ti97 2.22"}, "bader_charges_e": {"Ti97": 2.36, "C127": 0.5, "F131": -0.68, "sum over the atoms from the gas": 0.03}, "gap_eV": {"r²SCAN+rVV10": 2.37, "HSE06-D3(BJ)": 3.51}, "dipole_e_Å": -0.11}, {"state": "the path's start", "is": "a minimum", "energy_eV": -0.73, "lengths_Å": {"F131–C127": 1.43, "Ti97–F131": 2.23, "O121–C127": 3.04}}, {"state": "the saddle", "is": "a saddle", "energy_eV": 1.01, "lengths_Å": {"F131–C127": 1.98, "Ti97–F131": 1.95, "O121–C127": 2.16}, "imaginary_wavenumber_per_cm": 630, "stiff_vibrations_per_cm": [1398, 1448, 3113, 3313, 3439], "bonded_neighbours_Å": {"Ti97": "O118 1.90, O117 1.90, O114 2.01, O109 2.01, O85 2.02, F131 1.95", "O121": "Ti103 1.89, Ti108 1.89", "C127": "H129 1.07, H130 1.07, H128 1.09", "F131": "Ti97 1.95"}, "bader_charges_e": {"Ti97": 2.39, "O121": -1.06, "C127": 0.18, "F131": -0.64, "sum over the atoms from the gas": -0.03}, "gap_eV": {"r²SCAN+rVV10": 2.4, "HSE06-D3(BJ)": 3.54}, "dipole_e_Å": -0.12}, {"state": "the path's end", "is": "a minimum", "energy_eV": -1.83, "lengths_Å": {"F131–C127": 3.15, "Ti97–F131": 1.77, "O121–C127": 1.43}, "stiff_vibrations_per_cm": [1473, 1477, 1483, 3018, 3097, 3120], "bonded_neighbours_Å": {"Ti97": "F131 1.77, O118 1.96, O117 1.96, O109 1.96, O114 1.96, O85 2.22", "O121": "C127 1.43, Ti103 1.99, Ti108 1.99", "C127": "H129 1.09, H130 1.09, H128 1.09, O121 1.43", "F131": "Ti97 1.77"}, "bader_charges_e": {"Ti97": 2.4, "O121": -1.2, "C127": 0.53, "F131": -0.61, "sum over the atoms from the gas": 0.01}, "gap_eV": {"r²SCAN+rVV10": 2.42, "HSE06-D3(BJ)": 3.58}, "dipole_e_Å": -0.35, "other_bonds_since_the_reactants": "O85–Ti97 parted"}]}, "structures": {"about": "Positions in Å of the reacting groups and the atoms that hold them, with the vacuum along +z. The minima and saddles are r²SCAN+rVV10's. The slab is periodic in its plane, so two bonded atoms may be printed a cell apart.", "the path's start": "O85 3.32 10.46 12.88; Ti97 3.34 10.44 14.72; Ti103 2.61 13.94 14.99; Ti108 0.22 12.19 15.00; O109 3.82 12.31 14.96; O114 1.41 10.55 14.96; O117 2.85 8.56 14.91; O118 5.27 10.33 14.90; O121 1.42 13.06 16.06; C127 2.82 11.15 17.96; H128 3.14 10.72 18.91; H129 1.75 11.11 17.83; H130 3.19 12.16 17.82; F131 3.41 10.33 16.95", "the saddle": "O85 3.34 10.43 12.88; Ti97 3.42 10.32 14.90; Ti103 2.61 13.96 14.95; Ti108 0.19 12.18 14.95; O109 3.81 12.29 14.95; O114 1.42 10.55 14.95; O117 2.83 8.52 14.85; O118 5.32 10.34 14.85; O121 1.38 13.11 16.10; C127 2.38 11.74 17.43; H128 2.29 11.86 18.51; H129 1.64 11.15 16.94; H130 3.17 12.26 16.94; F131 3.50 10.21 16.85", "the path's end": "O85 3.33 10.45 12.85; Ti97 3.33 10.45 15.07; Ti103 2.69 14.00 14.87; Ti108 0.14 12.13 14.87; O109 3.82 12.34 14.89; O114 1.37 10.56 14.89; O117 2.84 8.56 14.91; O118 5.27 10.35 14.91; O121 1.44 13.03 16.09; C127 1.48 12.98 17.51; H128 0.86 13.79 17.92; H129 1.08 12.02 17.85; H130 2.51 13.09 17.85; F131 3.29 10.50 16.84"}, "notes_on_the_results": {"doubts": ["Binding on this face swings with the number of layers. On the bare slab, split water is bound about 0.1 eV (8%) more strongly than the mean for six and seven layers, and NH₃ within 2% of it. The slab's highest filled level lies in its lower half, about 0.3 eV inside the upper half's gap."]}, "run_times": ["search for the step's paths with the learned potential PET-MAD and D3(BJ) (131 atoms): 948 s on 16 vCPUs (Intel Xeon).", "starts for a second search with the learned potential PET-MAD and D3(BJ) (131 atoms): 274 s on 8 vCPUs (AMD EPYC).", "searches for saddles and their ends with a learned potential, and not DFT (131 atoms): 23 s on one shared H100.", "single points on a second search's paths with the learned potential PET-MAD and D3(BJ) (131 atoms): 155 s on 4 vCPUs (AMD EPYC).", "r²SCAN+rVV10 relaxation, with the learned potential PET-MAD choosing the steps, 5 runs (126 to 131 atoms): 129 to 386 s each on 16 vCPUs (AMD EPYC 9755, Intel Xeon).", "r²SCAN+rVV10 single point, with a search for lower electronic states, 8 runs (126 to 131 atoms): 306 to 822 s each on 16 vCPUs (AMD EPYC, AMD EPYC 9755, Intel Xeon, Intel Xeon 6975P-C).", "r²SCAN+rVV10 relaxation of a molecule in the DFT code, with the learned potential PET-MAD choosing the steps (5 atoms): 12 s on 8 vCPUs (AMD EPYC).", "r²SCAN+rVV10 single point of a molecule in the DFT code, with a search for lower electronic states (5 atoms): 22 s on 8 vCPUs (AMD EPYC).", "r²SCAN+rVV10 search for saddles and their ends in the DFT code, with the learned potential PET-MAD choosing the steps (131 atoms): 1,238 s on 16 vCPUs (AMD EPYC).", "rev-vdW-DF2 single point of a molecule in the DFT code, with a search for lower electronic states (5 atoms): 15 s on 8 vCPUs (AMD EPYC).", "RPBE single point of a molecule in the DFT code, with a search for lower electronic states (5 atoms): 9 s on 8 vCPUs (AMD EPYC).", "HSE06-D3(BJ) single point of a molecule in the DFT code, with a search for lower electronic states (5 atoms): 16 s on 8 vCPUs (AMD EPYC).", "ωB97M-V single point of a molecule in the DFT code, with a search for lower electronic states (5 atoms): 39 s on 8 vCPUs (AMD EPYC).", "rev-vdW-DF2 single point, with a search for lower electronic states (126 atoms): 541 s on 16 vCPUs (Intel Xeon).", "RPBE single point, with a search for lower electronic states (126 atoms): 94 s on 16 vCPUs (AMD EPYC).", "HSE06-D3(BJ) single point, with a search for lower electronic states (126 atoms): 2,989 s on 16 vCPUs (Intel Xeon).", "ωB97M-V single point, with a search for lower electronic states (126 atoms): 7,978 s on 16 vCPUs (Intel Xeon).", "rev-vdW-DF2 single points on 3 structures in the DFT code, with a search for lower electronic states (131 atoms): 439 s on 16 vCPUs (AMD EPYC).", "RPBE single points on 3 structures in the DFT code, with a search for lower electronic states (131 atoms): 497 s on 16 vCPUs (Intel Xeon).", "HSE06-D3(BJ) single points on 3 structures in the DFT code, with a search for lower electronic states (131 atoms): 4,195 s on 16 vCPUs (AMD EPYC).", "a run of the DFT code that needed more memory (131 atoms): 2,161 s on 16 vCPUs (Intel Xeon).", "ωB97M-V single points on 3 structures in the DFT code, with a search for lower electronic states (131 atoms): 7,205 s on 32 vCPUs (AMD EPYC).", "r²SCAN+rVV10 force constants by finite differences in the DFT code, 4 runs (126 to 131 atoms): 1,245 to 2,717 s each on 16 vCPUs (AMD EPYC, Intel Xeon).", "r²SCAN+rVV10 force constants by finite differences in the DFT code (5 atoms): 70 s on 8 vCPUs (AMD EPYC)."]}